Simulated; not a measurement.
{"formula": "InAlO3", "space_group": "R-3c", "property": "random alloy", "of": {"alloy": "(In1-xAlx)2O3", "x": 0.5}, "method": {"name": "r²SCAN on a special quasirandom cell of 120 atoms, at 0 K and without the entropy of mixing; the gap is HSE06's without spin–orbit coupling, self-consistent on one k-point, plus what a dense mesh adds in the end members, and with degenerate band edges averaged", "program": "The DFT code, and icet 4.0 for the arrangement", "known_error": "In our tests on crystals other than halides to which it gave 4 to 6 eV, HSE06 missed 14 measured band gaps by 0.4 eV on average, nearly always too narrow, and 28 edges of absorption by as much, either way."}, "notes": ["The distances are means over each shared site's 6 nearest atoms.", "The formation energy is relative to fcc Al, tetragonal In and O₂ molecules."], "caution": "Some of these results are doubtful; see the notes after them.", "values": {"band_gap_eV": 4.12, "band_gap_with_spin_orbit_eV": 4.12, "gap_type": null, "bowing_at_this_x_eV": null, "end_members_gaps_in_this_structure_eV": {"In2O3": 2.74, "Al2O3": 8.1}, "mixing_energy_meV_per_atom": 103.1, "interaction_parameter_eV_per_shared_site": 1.031, "formation_energy_eV_per_atom": -2.466, "density_g_per_cm3": 5.96, "volume_Å3_per_atom": 10.58, "volume_above_vegards_law_percent": 0.9, "mean_nearest_neighbour_distances_Å": {"In–O": 2.17, "Al–O": 1.97}}, "structure": {"cell": {"a": 5.154, "c": 13.797}, "sites": [[{"In": 0.5, "Al": 0.5}, "12c", 0, 0, 0.1433], ["O", "18e", 0.3017, 0, 0.25]], "relaxed_in": "r²SCAN", "starting_structure": "one between the relaxed In2O3 and Al2O3, both begun in the structure of In2O3, which is a measured one from the Crystallography Open Database"}, "ground_state": {"method": "r²SCAN", "program": "dft", "energy_above_hull_meV_per_atom": 114}, "notes_on_the_results": {"notes": ["The valence top has only 8% of its weight at Γ, unlike an end member's, so the gap counts as neither direct nor indirect. It may be narrower in a larger cell.", "The bowing has no value, since a band edge is unlike the end members'. Taken as they stand, the gaps would give 5.22 eV.", "Among measured and predicted phases the hull is of Al2O3 (R-3c) and In2O3 (Ia-3), and lies 11 meV per atom below the end members in this structure, from which the mixing energy is taken.", "The structure is the supercell's average, in In2O3's symmetry, and the atoms lie up to 0.36 Å from its sites. A learned potential took the relaxation's first steps, and DFT finished it.", "Another structure of this formula, one from the Materials Project in space group P6_3/mmc, lies 82 meV per atom below the crystal. That structure has a formation energy of −2.548 eV per atom and 10.9 Å³ per atom, and is listed with 10 atoms in its primitive cell. On its own mesh of k-points, that structure's gap is 3.0 eV in r²SCAN."]}, "run_times": {"this_property": ["r²SCAN single point, 2 runs (10 atoms): 4 s (7×7×7 k-mesh) and 5 s (4×4×4 k-mesh, spin-polarised) on 4 vCPUs (AMD EPYC).", "r²SCAN relaxation (10 atoms, 4×4×4 k-mesh, 4 steps): 4 s on 4 vCPUs (AMD EPYC).", "r²SCAN single point with band energies, 3 runs (10 atoms, 4×4×4 k-mesh): from 4 s (bands at 21 k-points) to 7 s (bands at 19 k-points) on 4 vCPUs (AMD EPYC), summing to 16 s.", "The learned potential PET-MAD, first guess at the structure, which DFT may not use (10 atoms): 11 s on 4 vCPUs (Intel Xeon).", "r²SCAN single point, 4 runs (10 atoms): from 6 s (100 k-points, spin-polarised) to 10 s (96 k-points) on 4 vCPUs (Intel Xeon), summing to 31 s.", "r²SCAN relaxation (10 atoms, 100 k-points, 5 steps): 8 s on 4 vCPUs (Intel Xeon).", "r²SCAN relaxation (120 atoms, 2×2×2 k-mesh, 6 steps): 73 s on 16 vCPUs (Intel Xeon).", "r²SCAN single point with band energies, 4 runs (10 atoms): from 4 s (12 k-points, bands at 3 k-points) to 8 s (100 k-points, bands at 101 k-points) on 4 vCPUs (Intel Xeon), summing to 22 s.", "r²SCAN single point with band energies (120 atoms, 1 k-point, bands at 10 k-points): 47 s on 16 vCPUs (Intel Xeon).", "The learned potential PET-MAD, relaxations of the shaken end members, with the choice of their supercell (120 atoms): 38 s on 4 vCPUs (Intel Xeon).", "HSE06 single point with band energies, 4 runs (10 atoms, bands at 3 k-points): from 10 s (4×4×4 k-mesh) to 25 s (12 k-points) on 16 vCPUs (Intel Xeon), summing to 67 s.", "icet and the learned potential PET-MAD, search for a special quasirandom structure, and its relaxation to start DFT from (120 atoms): 89 s on 4 vCPUs (AMD EPYC).", "r²SCAN+SOC single point with band energies, 2 runs (10 atoms, 12 k-points, bands at 3 k-points): 7 to 12 s each on 4 vCPUs (Intel Xeon).", "HSE06 single point with unfolded bands (120 atoms, 1 k-point, bands at 3 k-points): 21 min on 16 vCPUs (Intel Xeon).", "Together these used 6.8 vCPU-hours.", "Its runs, timed or not, include those on its pure end members."]}}